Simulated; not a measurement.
{"step": "SiF2CH3* → CH3* + SiF2*", "face": "TaSi₂(10-12)", "about": "Part of a network of reactions for the thermal atomic layer deposition of TaSi2 on itself. The slab was cut from the crystal at rev-vdW-DF2's lattice (a = 4.800, c = 6.586 Å), and is 7.6 Å thick, with its lowest 52% of atoms held and Si outermost. In rev-vdW-DF2 it had the lowest surface energy of 24 endings of 6 low-index faces that aren't polar, each in its smallest cell, at chemical potentials midway between those of the film's equilibria with its two neighbouring solids. In rev-vdW-DF2's tests of this slab with Cl, CO and an adatom, a finer k-mesh than the energies' moved an energy of adsorption by up to 0.009 eV (0.6%), a wider cell (where the site was the same) by 0.01 eV (0.7%), and more held layers by 0.06 eV (3.8%), where the percentages are of those energies' mean size.", "method": "Plane-wave PAW DFT in our DFT code. rev-vdW-DF2 made the structures and vibrations, from starts that learned potentials proposed, and r²SCAN+rVV10, optB88-vdW and RPBE are single points on those structures. optB88-vdW is close kin to rev-vdW-DF2, so their agreement shows little, and RPBE has no dispersion, so it binds large fragments too weakly. A star marks what is adsorbed. Each fragment is alone in its cell on a clean face, where a film that grows is crowded and rough. Energies are electronic, with no zero-point energy unless they say so. The slab is Ta27Si60, with its lowest 45 atoms held, in a cell of 1.53 nm² by 25 Å, with a dipole correction. Its k-mesh is 2×2 shifted for structures and 3×3 shifted for energies, which are extrapolated from a Gaussian smearing of 0.2 eV. Each energy had a search for lower electronic states. rev-vdW-DF2's also tested for a magnet, and the other methods have spin only where it found one. Wavenumbers are with the slab held still, so by the reduced mass the stretch of a bond to one of its atoms is too low, by up to about half where that atom is much the lighter. Reactants and products are each at their lowest found, and apart, from runs that aren't among those timed here. Atoms count as bonded within 1.22 times the sum of their covalent radii plus 0.1 Å, and hollows of different stacking aren't told apart.", "search": "The learned potential PET-MAD began 18 scans and 40 guesses with the bonds half made, and refined the lowest, which it also tried at 24 other places. Another learned potential climbed from 32 copies of the lowest tops. DFT tried 3 of the lowest paths, and a lower one may exist. Moves between sites and conformers are taken to be faster than the step. One calculator jumped between all these structures, which is the likely cause of any warning on its trajectory's energy.", "known_errors": ["Against 15 barriers of small molecules on Ru, Rh, Ir and NiAl, derived from measurements (three are those of functionals that match molecular beams, one of them RPBE), the mean absolute error was 0.41 eV (46% of the mean size) in rev-vdW-DF2, 0.50 (55%) in r²SCAN+rVV10, 0.35 (39%) in optB88-vdW and 0.16 (18%) in RPBE. On average rev-vdW-DF2 put the 7 from the gas 0.56 eV (77%) too low, the 5 splittings on the surface 0.29 eV (31%) too low and the 3 recombinations 0.28 eV (22%) too high. In rev-vdW-DF2, 29 differences between them of over 0.2 eV (0.87 on average) were 58% off, and 86% had the right sign. So rev-vdW-DF2 missed our pass mark (0.2 eV and 25%, with differences under 50% off and 85% right in sign). RPBE met it. Trends between faces are barely tested. No measured case had a halogen, a precursor or a large ligand, or was on Mo or a silicide.", "A random 162 steps were searched again on PET-MAD alone, about three times as hard and from another seed. In rev-vdW-DF2 its top was over 0.1 eV lower (about 14% of a typical barrier) in 24, and that much higher in 11. Only 10 of the lower ones were converged saddles that lead to the products, and those were at most 0.5 eV lower.", "As a test of the program alone, VASP made r²SCAN+rVV10 single points on the same structures for 1099 steps of smaller fragments without spin. Its barriers differed from our DFT code's by a mean 0.004 eV (0.6% of their mean size), and by at most 0.03."], "outcome": "The top is a saddle that was converged on DFT's forces, with a negative curvature along its mode. DFT relaxations from its two sides gave the structures before and after it. Those could stop at 0.05 eV/Å, so either may be a shelf and no true minimum.", "top_above_the_reactants_eV": {"rev-vdW-DF2": 0.66, "r²SCAN+rVV10": 0.67, "optB88-vdW": 0.78, "RPBE": 0.78, "range": "0.12 eV, 17% of their mean size (0.12 eV without RPBE)"}, "reaction_energy_eV": {"rev-vdW-DF2": 0.11, "r²SCAN+rVV10": 0.12, "optB88-vdW": 0.24, "RPBE": 0.32, "range": "0.21 eV, 106% of their mean size (0.13 eV without RPBE)", "signs": "agree"}, "rates": {"about": "By transition-state theory, at kT/h over the highest in free energy of the top and the two sides, with no tunnelling, diffusion or count of equivalent paths. Where two fragments meet, a constant is per site, and is to be multiplied by both coverages. The adsorbate's atoms vibrate harmonically on a rigid slab, with imaginary modes and those under 50 cm⁻¹ raised to that, which understates the entropy of what is loosely bound.", "°C": [200, 300, 400], "forward": {"rev-vdW-DF2_zero_point_change_to_the_top_eV": -0.04, "rev-vdW-DF2_prefactor_over_the_top_at_300_°C_per_s": "1.0e+12", "log10_rate_constant_per_s": {"rev-vdW-DF2": [5.3, 6.5, 7.4], "r²SCAN+rVV10": [5.2, 6.4, 7.3], "optB88-vdW": [4.1, 5.5, 6.5], "RPBE": [4.1, 5.5, 6.5], "range": [1.2, 1.0, 0.9], "range_without_RPBE": [1.2, 1.0, 0.9]}}, "backward": {"rev-vdW-DF2_zero_point_change_to_the_top_eV": 0.0, "rev-vdW-DF2_prefactor_over_the_top_at_300_°C_per_s": "2.9e+12", "log10_rate_constant_per_s": {"rev-vdW-DF2": [6.6, 7.6, 8.4], "r²SCAN+rVV10": [6.6, 7.6, 8.4], "optB88-vdW": [6.7, 7.7, 8.4], "RPBE": [7.6, 8.5, 9.1], "range": [1.0, 0.9, 0.7], "range_without_RPBE": [0.1, 0.1, 0.0]}}}, "in_rev-vdW-DF2": {"apart": {"SiF2CH3*": "Si to 1 Si", "CH3*": "C to 1 Si and 1 Ta; H to 1 Ta", "SiF2*": "Si to 1 Si and 1 Ta"}, "along_the_path": {"before": {"eV_against_the_top_on_the_structures_mesh": -0.59, "parting_C1–Si5_Å": 1.87, "bonded": "Si to 1 Ta"}, "top": {"eV_against_the_top_on_the_structures_mesh": 0.0, "parting_C1–Si5_Å": 2.09, "bonded": "C to 1 Si; Si to 1 Si and 1 Ta"}, "after": {"eV_against_the_top_on_the_structures_mesh": -0.7, "parting_C1–Si5_Å": 3.77, "bonded": "C to 1 Si; Si to 1 Si and 1 Ta"}}, "at_the_top": {"bonds_to_the_slab_Å": {"C1–Si(s)": [2.27], "Si5–Si(s)": [2.49], "Si5–Ta(s)": [2.59]}, "own_bonds_Å": {"C1–H2": 1.11, "C1–H3": 1.1, "C1–H4": 1.1, "C1–Si5": 2.09, "Si5–F6": 1.61, "Si5–F7": 1.62}, "bader_charge_e": -0.43, "bader_charges_e": {"C1": -0.76, "H2": 0.09, "H3": 0.06, "H4": 0.05, "Si5": 1.87, "F6": -0.86, "F7": -0.87}, "work_function_eV": {"clean": 4.94, "with_it": 4.95}, "d_band_centre_of_the_bonded_atoms_when_clean_eV": 0.62, "largest_move_of_a_slab_atom_Å": 0.17, "wavenumbers_cm-1": "158i 38 70 113 150 173 183 266 303 381 401 628 696 784 838 1205 1363 1385 2904 2970 3037", "structure_Å": "C1 0.00 0.00 2.17; H2 0.23 0.49 3.13; H3 0.95 -0.51 1.92; H4 -0.79 -0.74 2.34; Si5 -0.79 1.87 1.67; F6 -1.85 1.87 2.89; F7 0.46 2.72 2.25; Si(s) -0.08 0.25 -0.09; Ta(s) -1.62 2.23 -0.76"}}, "run_times": ["a search for a fragment's poses with the learned potential PET-MAD (94 atoms): 563 s on 16 vCPUs (Intel Xeon).", "a search for a step's saddles with the learned potential PET-MAD (94 atoms): 1,550 s on 16 vCPUs (Intel Xeon).", "rev-vdW-DF2 search for a saddle and its ends in our DFT code, with the learned potential PET-MAD choosing the steps, 2 runs (94 atoms): 755 to 846 s each on 16 vCPUs (AMD EPYC).", "rev-vdW-DF2 relaxation of a slab in our DFT code (87 atoms): 36 s on 16 vCPUs (AMD EPYC).", "rev-vdW-DF2 single point on a slab in our DFT code, with a search for lower electronic states, 3 runs (87 to 94 atoms): 24 to 911 s each on 16 vCPUs (AMD EPYC, Intel Xeon).", "r²SCAN+rVV10 single point on a slab in our DFT code, with a search for lower electronic states, 2 runs (87 to 94 atoms): 135 to 208 s each on 16 vCPUs (AMD EPYC).", "optB88-vdW single point on a slab in our DFT code, with a search for lower electronic states, 2 runs (87 to 94 atoms): 43 to 298 s each on 16 vCPUs (AMD EPYC, Intel Xeon).", "RPBE single point on a slab in our DFT code, with a search for lower electronic states, 2 runs (87 to 94 atoms): 48 to 217 s each on 16 vCPUs (AMD EPYC, Intel Xeon).", "searches for saddles and their ends with a learned potential, and not DFT (94 atoms): 31 s on one shared H100.", "rev-vdW-DF2 force constants of an adsorbate by finite differences in our DFT code, 2 runs (94 atoms): 453 to 583 s each on 16 vCPUs (AMD EPYC)."]}